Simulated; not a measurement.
{"material": "amorphous Zr₀.₈Ta₀.₂O₂.₁ on monolayer WSe₂", "family": "amorphous insulators on monolayer channels", "design": {"channel": "WSe2", "host": "Zr", "guest": "Ta", "share": 0.2, "nitrogen": 0}, "what": "one cell of amorphous Zr₀.₈Ta₀.₂O₂.₁", "formula": "Ta6Zr24O63", "method": "Quenched from the melt with the learned potential PET-MAD, which also gave the vibrations, and relaxed with its cell in r²SCAN (our DFT code). The gap with vibrations is from one snapshot, so its difference from the gap at rest is noisy. A gap is at Γ. It passes over one filled level for every 20 anions, and up to as many empty ones that are spread over fewer than ten atoms. The optical permittivity is from r²SCAN in VASP.", "check_against_measurements": {"summary": "This method failed its check, against 20 barriers for holes by photoemission on MoS₂ and WS₂ of one or more layers. A change of insulator was 1.31 eV off (root mean square), where 0.5 was allowed and predicting no change gives 1.28. The values were 1.0 eV off, and the worst, one each of TiO₂ and ZnO, 2.5 eV. Three changes of channel on silica were 0.95 eV off, against 0.57. Six conduction edges by internal photoemission were from 0.4 eV too low to 1.4 eV too high. These figures are from before hydrogen was tethered to the anions in the melt. The channel's gap, which the barrier for electrons subtracts, is unchecked, as are the density, the permittivity and the bonds.", "properties": {}}, "caveats": ["By our own rule, a cell is partly crystallised if its cations' strongest Bragg peak is over half a perfect crystal's. Glassy ones have 0.15 to 0.4 of it, and some lie between.", "The hybrid's gaps of these glasses can miss those of real films by about 2 eV either way. Silica's is 9.9 eV against a measured 8.9 (Afanas'ev and Stesmans, 2000)."], "quench_ps": 14.1, "partly_crystallised": false, "density_g_cm3": 5.751, "optical_permittivity_zz": 4.386, "gap_ev": {"r2scan": 4.209, "hse06": 5.303, "dielectric_dependent_pbe0": 5.862, "dielectric_dependent_pbe0_with_vibrations": 5.489}, "cations": {"Ta": {"anions_around": 5.833, "median_bond_angstrom": 1.966}, "Zr": {"anions_around": 6.333, "median_bond_angstrom": 2.131}}, "largest_force_left_ev_angstrom": 0.041, "structure_from_learned_potential": {"lattice_angstrom": [[10.746, 0.0, 0.0], [0.0, 10.746, 0.0], [0.0, 0.0, 10.746]], "sites_fractional": [["Zr", 0.4338, 0.4652, 0.7127], ["O", 0.323, 0.3854, 0.5474], ["Zr", 0.6592, 0.1305, 0.1235], ["Zr", 0.5996, 0.8295, 0.21], ["O", 0.2483, 0.1692, 0.9043], ["Ta", 0.8776, 0.7585, 0.7788], ["Zr", 0.3847, 0.827, 0.504], ["Zr", 0.7387, 0.4683, 0.7137], ["O", 0.8808, 0.4824, 0.3047], ["Ta", 0.1907, 0.2585, 0.5383], ["O", 0.1049, 0.3976, 0.4483], ["O", 0.8025, 0.35, 0.8968], ["Zr", 0.6024, 0.6367, 0.9578], ["O", 0.3649, 0.9614, 0.9036], ["O", 0.2168, 0.7855, 0.9721], ["O", 0.584, 0.4753, 0.5997], ["O", 0.6112, 0.2711, 0.2336], ["Zr", 0.3244, 0.7956, 0.8039], ["O", 0.1058, 0.4651, 0.9491], ["O", 0.5789, 0.5085, 0.0989], ["Zr", 0.2056, 0.3064, 0.0321], ["O", 0.2321, 0.8154, 0.6252], ["Ta", 0.355, 0.089, 0.2742], ["O", 0.3683, 0.3762, 0.079], ["O", 0.9488, 0.8132, 0.6297], ["O", 0.7412, 0.9679, 0.2006], ["O", 0.7835, 0.067, 0.9789], ["O", 0.1957, 0.1604, 0.384], ["Zr", 0.8745, 0.9223, 0.0724], ["Zr", 0.0356, 0.1066, 0.295], ["O", 0.9629, 0.6827, 0.393], ["Ta", 0.9303, 0.3645, 0.0331], ["O", 0.0199, 0.0249, 0.1235], ["Zr", 0.8376, 0.1809, 0.5697], ["O", 0.488, 0.7234, 0.8353], ["O", 0.1841, 0.6146, 0.1504], ["Zr", 0.2097, 0.9918, 0.0085], ["Zr", 0.0692, 0.6614, 0.0152], ["O", 0.2887, 0.5803, 0.774], ["Zr", 0.6272, 0.9384, 0.6515], ["O", 0.4322, 0.9317, 0.6739], ["O", 0.0288, 0.172, 0.5773], ["O", 0.1115, 0.5982, 0.5685], ["O", 0.3716, 0.5239, 0.2917], ["O", 0.5945, 0.2108, 0.9737], ["O", 0.4635, 0.7688, 0.327], ["O", 0.48, 0.7439, 0.0886], ["O", 0.7287, 0.7491, 0.0814], ["O", 0.236, 0.7329, 0.3885], ["O", 0.9352, 0.8306, 0.9249], ["Zr", 0.1133, 0.5061, 0.752], ["Ta", 0.4832, 0.4103, 0.2101], ["O", 0.0599, 0.3189, 0.1536], ["O", 0.7379, 0.8647, 0.775], ["Zr", 0.6043, 0.6159, 0.4706], ["O", 0.0217, 0.2444, 0.9318], ["O", 0.908, 0.5425, 0.0677], ["O", 0.7113, 0.2762, 0.6912], ["O", 0.8198, 0.2739, 0.1367], ["O", 0.8759, 0.1781, 0.3631], ["O", 0.5783, 0.4891, 0.8367], ["O", 0.3786, 0.9957, 0.42], ["Zr", 0.9439, 0.5173, 0.4951], ["O", 0.5764, 0.7969, 0.5384], ["O", 0.1077, 0.9848, 0.8497], ["O", 0.2738, 0.9187, 0.1868], ["O", 0.9763, 0.7709, 0.1515], ["O", 0.2583, 0.1274, 0.6462], ["O", 0.2367, 0.141, 0.1399], ["O", 0.4016, 0.2522, 0.2968], ["O", 0.5067, 0.0262, 0.1896], ["O", 0.0313, 0.6586, 0.8217], ["Zr", 0.0768, 0.8009, 0.4938], ["Zr", 0.7662, 0.3407, 0.3195], ["O", 0.4062, 0.6205, 0.5382], ["O", 0.7181, 0.0469, 0.5354], ["O", 0.8755, 0.1223, 0.7562], ["Zr", 0.3155, 0.7363, 0.1954], ["O", 0.7691, 0.6251, 0.8333], ["Zr", 0.2602, 0.539, 0.4455], ["Zr", 0.8549, 0.6538, 0.2285], ["O", 0.0413, 0.9526, 0.3917], ["Ta", 0.7231, 0.1881, 0.8494], ["O", 0.7739, 0.603, 0.5637], ["O", 0.7044, 0.7151, 0.3234], ["O", 0.146, 0.3257, 0.712], ["O", 0.4224, 0.2944, 0.7676], ["Zr", 0.0712, 0.1471, 0.7771], ["O", 0.8144, 0.36, 0.5015], ["O", 0.9333, 0.467, 0.684], ["O", 0.6155, 0.4703, 0.345], ["Zr", 0.3935, 0.1123, 0.7788], ["O", 0.59, 0.0866, 0.7715]]}, "structure_after_r2scan": {"lattice_angstrom": [[10.796, 0.024, -0.06], [0.024, 10.662, 0.146], [-0.06, 0.146, 10.746]], "sites_fractional": [["Zr", 0.4339, 0.4662, 0.7046], ["O", 0.3217, 0.382, 0.5406], ["Zr", 0.6642, 0.133, 0.1261], ["Zr", 0.5989, 0.8285, 0.2076], ["O", 0.2471, 0.1708, 0.9058], ["Ta", 0.8814, 0.7544, 0.778], ["Zr", 0.3835, 0.823, 0.5069], ["Zr", 0.7376, 0.469, 0.7097], ["O", 0.8814, 0.4841, 0.3061], ["Ta", 0.1888, 0.2575, 0.5358], ["O", 0.1028, 0.4004, 0.4442], ["O", 0.7994, 0.3502, 0.896], ["Zr", 0.6046, 0.6342, 0.9571], ["O", 0.3618, 0.9607, 0.9057], ["O", 0.2218, 0.7822, 0.982], ["O", 0.5833, 0.4716, 0.5931], ["O", 0.6128, 0.2681, 0.239], ["Zr", 0.3232, 0.7943, 0.8067], ["O", 0.1043, 0.4675, 0.9532], ["O", 0.5785, 0.4999, 0.0919], ["Zr", 0.203, 0.3061, 0.033], ["O", 0.2313, 0.8145, 0.6253], ["Ta", 0.3575, 0.084, 0.2728], ["O", 0.3608, 0.3824, 0.082], ["O", 0.9481, 0.8099, 0.6255], ["O", 0.7436, 0.9642, 0.1968], ["O", 0.7863, 0.0714, 0.9795], ["O", 0.1951, 0.1653, 0.3833], ["Zr", 0.876, 0.9222, 0.0686], ["Zr", 0.0365, 0.1153, 0.2871], ["O", 0.9631, 0.6846, 0.3932], ["Ta", 0.9282, 0.3661, 0.0301], ["O", 0.0202, 0.0243, 0.1218], ["Zr", 0.8364, 0.1774, 0.5711], ["O", 0.4902, 0.731, 0.8382], ["O", 0.1796, 0.6125, 0.1614], ["Zr", 0.2094, 0.9908, 0.0113], ["Zr", 0.0691, 0.6616, 0.0188], ["O", 0.293, 0.5809, 0.7754], ["Zr", 0.6238, 0.9341, 0.6567], ["O", 0.4288, 0.9304, 0.6761], ["O", 0.0281, 0.175, 0.5804], ["O", 0.1143, 0.5963, 0.5673], ["O", 0.3765, 0.5282, 0.2899], ["O", 0.5947, 0.212, 0.9746], ["O", 0.4668, 0.7669, 0.3298], ["O", 0.4812, 0.738, 0.0905], ["O", 0.7281, 0.7471, 0.0805], ["O", 0.2362, 0.7342, 0.3876], ["O", 0.9345, 0.8207, 0.9292], ["Zr", 0.1166, 0.5103, 0.7517], ["Ta", 0.4824, 0.408, 0.2112], ["O", 0.0545, 0.309, 0.1551], ["O", 0.7457, 0.8669, 0.7769], ["Zr", 0.6, 0.617, 0.4644], ["O", 0.0215, 0.2501, 0.9296], ["O", 0.9085, 0.5432, 0.0674], ["O", 0.7089, 0.2758, 0.6887], ["O", 0.8162, 0.2786, 0.1362], ["O", 0.8763, 0.1773, 0.3628], ["O", 0.5779, 0.4949, 0.8279], ["O", 0.3769, 0.9947, 0.4227], ["Zr", 0.943, 0.5193, 0.4965], ["O", 0.573, 0.7922, 0.5457], ["O", 0.1027, 0.9851, 0.8559], ["O", 0.2823, 0.9176, 0.1875], ["O", 0.978, 0.771, 0.1537], ["O", 0.2547, 0.1273, 0.6505], ["O", 0.2338, 0.1394, 0.1424], ["O", 0.4032, 0.2499, 0.2916], ["O", 0.5097, 0.0278, 0.192], ["O", 0.0432, 0.6667, 0.8216], ["Zr", 0.0774, 0.8033, 0.4921], ["Zr", 0.7674, 0.3416, 0.3204], ["O", 0.4015, 0.616, 0.5368], ["O", 0.7137, 0.0453, 0.5409], ["O", 0.8756, 0.1257, 0.7582], ["Zr", 0.3178, 0.7304, 0.194], ["O", 0.7721, 0.6227, 0.8319], ["Zr", 0.2546, 0.5379, 0.4382], ["Zr", 0.8548, 0.6562, 0.2292], ["O", 0.0468, 0.9575, 0.3882], ["Ta", 0.7195, 0.1883, 0.8485], ["O", 0.7706, 0.602, 0.5577], ["O", 0.7057, 0.7171, 0.3234], ["O", 0.1465, 0.3308, 0.7099], ["O", 0.4241, 0.2936, 0.7644], ["Zr", 0.0712, 0.151, 0.7786], ["O", 0.8177, 0.3594, 0.5031], ["O", 0.9332, 0.4766, 0.6877], ["O", 0.616, 0.4716, 0.3399], ["Zr", 0.3931, 0.1113, 0.7799], ["O", 0.5886, 0.0823, 0.7752]]}, "run_times": ["r²SCAN and HSE06 on the channel in our DFT code, 2 runs (3 to 12 atoms): 24 to 45 s each on 16 vCPUs (AMD EPYC, Intel Xeon).", "melt, quench and vibrations of the glass with PET-MAD, 6 runs (93 atoms): 1,764 to 1,951 s each on 4 vCPUs (AMD EPYC).", "r²SCAN relaxation of the glass in our DFT code, 6 runs (93 atoms): 109 to 373 s each on 16 vCPUs (AMD EPYC, Intel Xeon).", "levels of the glass in our DFT code, once with HSE06 and twice with dielectric-dependent PBE0, 6 runs (93 atoms): 173 to 375 s each on 16 vCPUs (AMD EPYC).", "melt and quench of the film with PET-MAD, 16 runs (136 atoms): 1,748 to 2,314 s each on 4 vCPUs (AMD EPYC).", "relaxation of the sheet on the film with PET-MAD and D3, 16 runs (172 atoms): 433 to 1,012 s each on 4 vCPUs (AMD EPYC).", "r²SCAN+rVV10 relaxation of the stack in our DFT code, 16 runs (172 atoms): 80 to 228 s each on 16 vCPUs (AMD EPYC, Intel Xeon)."]}